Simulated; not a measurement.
{"material": "Al(111) on Ta₂O₅(100) (B-type pentoxide structure)", "family": "metal films on ceramics with which they would react", "design": {"metal": "Al(111)", "substrate": "Ta2O5(100)"}, "interface": "Al(111) on Ta₂O₅(100) (B-type pentoxide structure)", "metal_structure": "fcc", "model": "A clean film on a clean face, at 0 K. It is strained to a common cell with at least six of its atoms to a layer, and never to a smaller one or a multiple of that, even where the two lattices match, so it usually meets the face at many different sites. The work of adhesion is the work to part them, or twice the metal's surface energy if that is less. The contact angle follows from it by the Young–Dupré equation.", "method": "r²SCAN+rVV10 with PAW at 450 eV, in the DFT code. The learned potential PET-MAD searched for the face's reconstruction and the film's placing, and DFT relaxed the lowest that it found, with the ceramic's lower half held and the film's outer layers rigid. There is no dipole correction. Each material's crystal and surface energy, and an insulator's band edges, were calculated once beforehand, and aren't among this design's timed runs.", "check_against_measurements": {"summary": "This method failed its check. On 45 pairs that would react, changes in the work of adhesion were 1.3 J/m² from those of liquid drops, mostly read at second hand, where 0.45 was allowed and predicting none gives 0.94. Under half of the large changes had the right sign. The drops' works were divided by 0.78, for temperature. A real drop lies on the products of its reaction, while this film lies on the unreacted crystal. The angle was not scored, and the height and any barrier are unchecked.", "properties": {}}, "warnings": ["A barrier below about 1 eV may be no barrier at all, since r²SCAN's Fermi level stops near its own conduction edge, which lies up to 0.8 eV below HSE06's.", "There is no Hubbard U, and no spin unless the metal is a magnet, so electrons that pass to the oxide's cations are poorly described."], "caution": "Some of these results are doubtful; see the notes after them.", "work_of_adhesion_J_per_m2": 0.85, "work_to_part_J_per_m2": 0.85, "work_to_part_before_sides_relax_J_per_m2": 1.57, "work_to_part_by_PET_MAD_J_per_m2": 0.74, "given_back_as_sides_relax_J_per_m2": {"film": 0.36, "ceramic": 0.36}, "contact_angle_degrees": 100, "metal_surface_energy_J_per_m2": 1.03, "ceramic_surface_energy_mean_of_both_faces_J_per_m2": 1.26, "first_layer_above_highest_ceramic_atom_angstrom": 2.01, "first_layer_to_nearest_ceramic_atom": {"Al–O": {"least_angstrom": 1.85, "mean_angstrom": 2.62, "film_atoms": 15, "film_atoms_near_the_least": 8, "near_means_within_angstrom": 0.35}, "Al–Ta": {"least_angstrom": 3.24, "mean_angstrom": 3.34, "film_atoms": 15, "film_atoms_near_the_least": 15, "near_means_within_angstrom": 0.35}}, "in_the_top_angstrom_of_a_cell_of_the_bare_face": "4 O and 2 Ta", "area_angstrom2": 106.8, "film_principal_strains": [0.0607, -0.0256], "angle_as_laid_between_film_shortest_in_plane_bond_and_face_shortest_repeat_degrees": 7.2, "k_mesh": [4, 2, 1], "electron_barrier_with_HSE06_edges_eV": 0.47, "ceramic_HSE06_gap_on_its_mesh_eV": 4.79, "barrier_range_over_the_middle_atoms_eV": 0.3, "barrier_definition": "The bulk's HSE06 conduction edge, lined up on the electrostatic potential at the slab's middle atoms, less the slab's r²SCAN+rVV10 Fermi level. The range is the span of those atoms' line-ups. That span is between single sites of a thin, relaxed slab, and isn't the mean's error. In 173 test designs the innermost atoms alone moved the mean by at most about 0.25 eV.", "bulk_HSE06_and_r2SCAN_edges_seconds_on_16_CPUs": 100, "crystals": ["Ta₂O₅ is indexed in C2/c, with a = 12.782 Å, b = 4.846 Å, c = 5.512 Å, β = 104.2°, as DFT relaxed it. It started from the Crystallography Open Database's entry 1528678, of Nb2O5, which PET-MAD relaxed first."], "structure_relaxed_by_PET_MAD": {"cell_angstrom": [[4.846, 5.512, 0.0], [-9.691, 11.024, 0.0], [0.0, 0.0, 31.694]], "elements": ["O", "O", "O", "O", "O", "O", "O", "O", "Ta", "Ta", "Ta", "Ta", "Ta", "Ta", "Ta", "Ta", "O", "O", "O", "O", "O", "O", "O", "O", "O", "O", "O", "O", "O", "O", "O", "O", "O", "O", "O", "O", "O", "O", "O", "O", "Ta", "Ta", "Ta", "Ta", "Ta", "Ta", "Ta", "Ta", "O", "O", "O", "O", "O", "O", "O", "O", "O", "O", "O", "O", "O", "O", "O", "O", "Ta", "Ta", "Ta", "Ta", "Ta", "Ta", "Ta", "Ta", "O", "O", "O", "O", "O", "O", "O", "O", "O", "O", "O", "O", "O", "O", "O", "O", "O", "O", "O", "O", "O", "O", "O", "O", "Ta", "Ta", "Ta", "Ta", "Ta", "Ta", "Ta", "Ta", "O", "O", "O", "O", "O", "O", "O", "O", "Al", "Al", "Al", "Al", "Al", "Al", "Al", "Al", "Al", "Al", "Al", "Al", "Al", "Al", "Al", "Al", "Al", "Al", "Al", "Al", "Al", "Al", "Al", "Al", "Al", "Al", "Al", "Al", "Al", "Al", "Al", "Al", "Al", "Al", "Al", "Al", "Al", "Al", "Al", "Al", "Al", "Al", "Al", "Al", "Al", "Al", "Al", "Al", "Al", "Al", "Al", "Al", "Al", "Al", "Al", "Al", "Al", "Al", "Al", "Al"], "positions_angstrom": [[-4.699, 5.942, 5.5], [-4.699, 11.454, 5.5], [0.146, 0.429, 5.5], [0.146, 5.942, 5.5], [-0.143, 8.697, 5.5], [-4.989, 8.697, 5.5], [-4.989, 14.21, 5.5], [-0.143, 3.185, 5.5], [-3.766, 9.945, 6.303], [-8.612, 9.945, 6.303], [1.08, 4.433, 6.303], [-3.766, 4.433, 6.303], [-1.078, 7.189, 6.302], [-5.924, 7.189, 6.302], [-5.924, 12.701, 6.302], [-1.078, 1.677, 6.302], [-2.555, 8.439, 6.341], [-7.401, 8.439, 6.341], [2.29, 2.927, 6.341], [-2.555, 2.927, 6.341], [-2.287, 11.194, 6.339], [-7.133, 11.194, 6.339], [2.558, 5.682, 6.339], [-2.287, 5.682, 6.339], [-4.359, 10.042, 8.094], [-4.359, 15.554, 8.094], [0.487, 4.53, 8.094], [0.487, 10.042, 8.094], [-0.487, 7.285, 8.094], [-5.333, 7.285, 8.094], [-5.333, 12.797, 8.094], [-0.487, 1.773, 8.094], [-2.145, 9.157, 9.439], [-6.991, 9.157, 9.439], [2.701, 3.645, 9.439], [-2.145, 3.645, 9.439], [-2.701, 6.401, 9.439], [-2.701, 11.913, 9.439], [-7.547, 11.913, 9.439], [2.145, 6.401, 9.439], [-1.196, 7.629, 9.828], [-6.042, 7.629, 9.828], [-6.042, 13.141, 9.828], [-1.196, 2.117, 9.828], [-3.649, 10.385, 9.827], [-8.495, 10.385, 9.827], [1.196, 4.873, 9.827], [-3.649, 4.873, 9.827], [-0.35, 5.832, 10.637], [-0.35, 11.344, 10.637], [-5.196, 11.344, 10.637], [4.496, 5.832, 10.637], [-4.496, 8.588, 10.637], [-4.496, 14.1, 10.637], [0.35, 3.076, 10.637], [0.35, 8.588, 10.637], [-2.074, 7.508, 11.777], [-2.071, 13.025, 11.784], [-6.92, 13.022, 11.793], [2.768, 7.51, 11.783], [-2.765, 10.272, 11.778], [-7.609, 10.267, 11.785], [2.079, 4.754, 11.787], [-2.768, 4.76, 11.785], [-1.206, 5.699, 12.52], [-1.208, 11.208, 12.516], [-6.051, 11.212, 12.521], [3.643, 5.699, 12.512], [-3.644, 8.448, 12.488], [-3.637, 13.967, 12.513], [1.213, 2.947, 12.534], [1.208, 8.455, 12.511], [-0.268, 9.702, 12.985], [-5.107, 9.699, 12.985], [-5.115, 15.21, 12.984], [-0.273, 4.189, 12.984], [-4.565, 6.94, 12.981], [-4.568, 12.453, 12.981], [0.272, 1.433, 12.982], [0.273, 6.947, 12.983], [-2.83, 8.824, 14.26], [-7.735, 8.812, 14.313], [1.926, 3.295, 14.344], [-2.876, 3.306, 14.307], [-1.932, 6.068, 14.333], [-1.926, 11.586, 14.324], [-6.779, 11.551, 14.332], [2.893, 6.054, 14.313], [-4.656, 10.472, 15.937], [-4.666, 16.009, 15.924], [0.176, 5.003, 15.947], [0.197, 10.511, 15.922], [-0.147, 7.767, 15.939], [-4.964, 7.765, 15.938], [-4.99, 13.227, 15.938], [-0.159, 2.222, 15.925], [-3.491, 8.968, 15.965], [-3.555, 14.469, 16.032], [1.28, 3.449, 16.086], [1.315, 8.975, 16.029], [-1.267, 6.229, 16.056], [-1.242, 11.745, 16.04], [-6.113, 11.687, 16.056], [3.564, 6.2, 16.031], [-2.558, 7.499, 16.978], [-2.553, 12.949, 16.946], [-7.384, 12.93, 16.962], [2.299, 7.461, 16.965], [-2.249, 10.198, 16.924], [-7.11, 10.165, 16.992], [2.593, 4.697, 16.972], [-2.272, 4.718, 16.974], [-2.244, 10.214, 18.83], [-0.01, 11.83, 19.346], [0.126, 8.977, 19.394], [-4.811, 11.389, 19.334], [-2.345, 15.647, 18.914], [-2.534, 12.932, 18.845], [-7.307, 12.964, 18.856], [-4.751, 17.027, 19.298], [-4.877, 14.233, 19.372], [-9.746, 17.175, 19.394], [-4.835, 19.853, 19.151], [-7.221, 15.743, 18.879], [-12.108, 18.541, 18.897], [-7.183, 21.264, 18.872], [-7.258, 18.46, 18.864], [-2.75, 10.296, 21.609], [-3.667, 7.709, 21.494], [0.208, 10.582, 21.666], [-4.566, 12.586, 21.661], [-5.597, 9.93, 21.53], [-1.667, 12.854, 21.565], [-6.562, 14.717, 21.554], [-7.489, 12.165, 21.579], [-3.605, 15.152, 21.585], [-8.4, 16.881, 21.65], [-9.418, 14.328, 21.723], [-5.612, 17.3, 21.72], [-10.513, 19.028, 21.645], [-11.413, 16.499, 21.591], [-7.521, 19.48, 21.528], [-1.316, 11.27, 23.891], [-2.285, 8.697, 23.891], [-3.254, 6.125, 23.891], [-3.254, 13.474, 23.891], [-4.223, 10.902, 23.891], [-5.192, 8.33, 23.891], [-5.192, 15.679, 23.891], [-6.161, 13.107, 23.891], [-7.13, 10.534, 23.891], [-7.13, 17.884, 23.891], [-8.1, 15.312, 23.891], [-9.069, 12.739, 23.891], [-9.069, 20.089, 23.891], [-10.038, 17.517, 23.891], [-11.007, 14.944, 23.891], [-3.9, 9.31, 26.194], [-0.023, 12.249, 26.194], [-0.993, 9.677, 26.194], [-5.838, 11.514, 26.194], [-1.962, 14.454, 26.194], [-2.931, 11.882, 26.194], [-7.777, 13.719, 26.194], [-3.9, 16.659, 26.194], [-4.869, 14.087, 26.194], [-9.715, 15.924, 26.194], [-5.838, 18.864, 26.194], [-6.808, 16.292, 26.194], [-11.653, 18.129, 26.194], [-7.777, 21.069, 26.194], [-8.746, 18.497, 26.194]]}, "structure_relaxed_by_DFT": {"cell_angstrom": [[4.846, 5.512, 0.0], [-9.691, 11.024, 0.0], [0.0, 0.0, 31.694]], "elements": ["O", "O", "O", "O", "O", "O", "O", "O", "Ta", "Ta", "Ta", "Ta", "Ta", "Ta", "Ta", "Ta", "O", "O", "O", "O", "O", "O", "O", "O", "O", "O", "O", "O", "O", "O", "O", "O", "O", "O", "O", "O", "O", "O", "O", "O", "Ta", "Ta", "Ta", "Ta", "Ta", "Ta", "Ta", "Ta", "O", "O", "O", "O", "O", "O", "O", "O", "O", "O", "O", "O", "O", "O", "O", "O", "Ta", "Ta", "Ta", "Ta", "Ta", "Ta", "Ta", "Ta", "O", "O", "O", "O", "O", "O", "O", "O", "O", "O", "O", "O", "O", "O", "O", "O", "O", "O", "O", "O", "O", "O", "O", "O", "Ta", "Ta", "Ta", "Ta", "Ta", "Ta", "Ta", "Ta", "O", "O", "O", "O", "O", "O", "O", "O", "Al", "Al", "Al", "Al", "Al", "Al", "Al", "Al", "Al", "Al", "Al", "Al", "Al", "Al", "Al", "Al", "Al", "Al", "Al", "Al", "Al", "Al", "Al", "Al", "Al", "Al", "Al", "Al", "Al", "Al", "Al", "Al", "Al", "Al", "Al", "Al", "Al", "Al", "Al", "Al", "Al", "Al", "Al", "Al", "Al", "Al", "Al", "Al", "Al", "Al", "Al", "Al", "Al", "Al", "Al", "Al", "Al", "Al", "Al", "Al"], "positions_angstrom": [[-4.699, 5.942, 5.5], [-4.699, 11.454, 5.5], [0.146, 0.429, 5.5], [0.146, 5.942, 5.5], [-0.143, 8.697, 5.5], [-4.989, 8.697, 5.5], [-4.989, 14.21, 5.5], [-0.143, 3.185, 5.5], [-3.766, 9.945, 6.303], [-8.612, 9.945, 6.303], [1.08, 4.433, 6.303], [-3.766, 4.433, 6.303], [-1.078, 7.189, 6.302], [-5.924, 7.189, 6.302], [-5.924, 12.701, 6.302], [-1.078, 1.677, 6.302], [-2.555, 8.439, 6.341], [-7.401, 8.439, 6.341], [2.29, 2.927, 6.341], [-2.555, 2.927, 6.341], [-2.287, 11.194, 6.339], [-7.133, 11.194, 6.339], [2.558, 5.682, 6.339], [-2.287, 5.682, 6.339], [-4.359, 10.042, 8.094], [-4.359, 15.554, 8.094], [0.487, 4.53, 8.094], [0.487, 10.042, 8.094], [-0.487, 7.285, 8.094], [-5.333, 7.285, 8.094], [-5.333, 12.797, 8.094], [-0.487, 1.773, 8.094], [-2.145, 9.157, 9.439], [-6.991, 9.157, 9.439], [2.701, 3.645, 9.439], [-2.145, 3.645, 9.439], [-2.701, 6.401, 9.439], [-2.701, 11.913, 9.439], [-7.547, 11.913, 9.439], [2.145, 6.401, 9.439], [-1.196, 7.629, 9.828], [-6.042, 7.629, 9.828], [-6.042, 13.141, 9.828], [-1.196, 2.117, 9.828], [-3.649, 10.385, 9.827], [-8.495, 10.385, 9.827], [1.196, 4.873, 9.827], [-3.649, 4.873, 9.827], [-0.35, 5.832, 10.637], [-0.35, 11.344, 10.637], [-5.196, 11.344, 10.637], [4.496, 5.832, 10.637], [-4.496, 8.588, 10.637], [-4.496, 14.1, 10.637], [0.35, 3.076, 10.637], [0.35, 8.588, 10.637], [-2.079, 7.529, 11.735], [-2.074, 13.045, 11.742], [-6.922, 13.042, 11.747], [2.766, 7.532, 11.741], [-2.763, 10.293, 11.736], [-7.607, 10.289, 11.74], [2.084, 4.775, 11.744], [-2.762, 4.78, 11.746], [-1.224, 5.753, 12.563], [-1.227, 11.258, 12.55], [-6.071, 11.264, 12.556], [3.628, 5.751, 12.541], [-3.633, 8.497, 12.507], [-3.622, 14.018, 12.54], [1.232, 2.999, 12.562], [1.23, 8.509, 12.548], [-0.249, 9.746, 12.966], [-5.091, 9.743, 12.967], [-5.094, 15.256, 12.966], [-0.25, 4.234, 12.97], [-4.585, 6.983, 12.965], [-4.586, 12.498, 12.967], [0.257, 1.476, 12.967], [0.254, 6.993, 12.967], [-2.796, 8.813, 14.247], [-7.699, 8.797, 14.31], [1.988, 3.28, 14.329], [-2.856, 3.286, 14.321], [-1.953, 6.054, 14.346], [-1.944, 11.56, 14.333], [-6.803, 11.531, 14.338], [2.868, 6.045, 14.313], [-4.666, 10.432, 15.906], [-4.681, 15.969, 15.892], [0.175, 4.966, 15.886], [0.189, 10.481, 15.917], [-0.12, 7.733, 15.941], [-4.939, 7.738, 15.895], [-4.953, 13.185, 15.904], [-0.116, 2.187, 15.886], [-3.477, 8.948, 15.948], [-3.55, 14.45, 16.026], [1.294, 3.435, 16.068], [1.317, 8.957, 16.052], [-1.239, 6.203, 16.073], [-1.219, 11.735, 16.048], [-6.088, 11.666, 16.06], [3.587, 6.187, 16.022], [-2.543, 7.508, 16.976], [-2.52, 12.964, 16.952], [-7.344, 12.951, 16.952], [2.35, 7.469, 16.975], [-2.271, 10.202, 16.916], [-7.129, 10.167, 17.0], [2.576, 4.716, 16.975], [-2.278, 4.726, 16.98], [-2.266, 10.228, 18.779], [-0.007, 11.824, 19.242], [0.125, 8.978, 19.239], [-4.796, 11.443, 19.195], [-2.341, 15.678, 18.886], [-2.526, 12.936, 18.815], [-7.258, 12.997, 18.804], [-4.705, 17.068, 19.212], [-4.855, 14.278, 19.263], [-9.733, 17.189, 19.222], [-4.819, 19.894, 19.05], [-7.226, 15.762, 18.847], [-12.066, 18.54, 18.863], [-7.208, 21.27, 18.845], [-7.206, 18.478, 18.848], [-2.745, 10.312, 21.504], [-3.66, 7.73, 21.425], [0.226, 10.576, 21.546], [-4.584, 12.595, 21.546], [-5.597, 9.95, 21.401], [-1.671, 12.877, 21.456], [-6.596, 14.705, 21.438], [-7.532, 12.159, 21.448], [-3.602, 15.144, 21.499], [-8.417, 16.895, 21.499], [-9.433, 14.322, 21.602], [-5.662, 17.297, 21.586], [-10.495, 19.039, 21.517], [-11.392, 16.506, 21.463], [-7.534, 19.495, 21.445], [-1.349, 11.272, 23.746], [-2.318, 8.7, 23.746], [-3.287, 6.127, 23.746], [-3.287, 13.477, 23.746], [-4.256, 10.904, 23.746], [-5.225, 8.332, 23.746], [-5.225, 15.682, 23.746], [-6.194, 13.109, 23.746], [-7.163, 10.537, 23.746], [-7.163, 17.887, 23.746], [-8.133, 15.314, 23.746], [-9.102, 12.742, 23.746], [-9.102, 20.092, 23.746], [-10.071, 17.519, 23.746], [-11.04, 14.947, 23.746], [-3.933, 9.312, 26.05], [-0.056, 12.252, 26.05], [-1.026, 9.68, 26.05], [-5.871, 11.517, 26.05], [-1.995, 14.457, 26.05], [-2.964, 11.884, 26.05], [-7.81, 13.722, 26.05], [-3.933, 16.662, 26.05], [-4.902, 14.089, 26.05], [-9.748, 15.927, 26.05], [-5.871, 18.867, 26.05], [-6.84, 16.294, 26.05], [-11.686, 18.132, 26.05], [-7.81, 21.072, 26.05], [-8.779, 18.499, 26.05]]}, "notes_on_the_results": {"warnings": ["The first layer's atoms have moved sideways against one another by 1.0 Å in rms, so that layer has turned or rearranged under the rest of the film, and the results are for that structure. In PET-MAD this placing takes 0.74 J/m² to part, against a median of 0.58 for all 16.", "Relaxed from where they part, the two sides would give 1.14 J/m². The work to part is less, since a side lies lower when it's relaxed as it was first made.", "By PET-MAD's energies of known phases, these two would react, by 0.57 eV an atom. This is their contact before any new phase has grown."]}, "run_times": ["search of a film's placings with PET-MAD (172 atoms): 224 s on 16 vCPUs (AMD EPYC).", "r²SCAN+rVV10 relaxation of a slab, 5 runs (60 to 172 atoms): 78 to 1,004 s each on 16 vCPUs (Intel Xeon).", "r²SCAN+rVV10 levels of a slab (172 atoms): 155 s on 16 vCPUs (Intel Xeon)."]}